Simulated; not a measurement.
{"formula": "RbTmO2", "space_group": "R-3m", "property": "Bader charges", "method": {"name": "r²SCAN, with Bader's analysis of the density", "program": "our DFT code", "known_error": "In our tests on ten compounds of lanthanides with 4f in the core, our DFT code's charge on the lanthanide was 0.03 to 0.08 e higher than VASP's, and no other element's differed by more."}, "notes": ["A Bader charge is not an oxidation state: in a salt it's usually smaller, and in an alloy it also counts how the atoms share the space.", "Our own script averages the atoms' charges, and gives any maximum of the density on a bond between two like atoms of a non-metal or metalloid to those atoms.", "The remaining notes are on the crystal's structure and ground state.", "Tm is calculated as trivalent, with its 4f electrons held in the core, so their moment and levels are left out. Its PAW file is pslibrary's, regenerated with an added f projector that was set by agreement with VASP.", "Tm's empty 4f level may really lie below the conduction band, and narrow the gap.", "The gap in r²SCAN is usually too narrow, unless a real 4f level lies inside it."], "values": {"mean_charges_e": {"Rb": 0.81, "Tm": 2.14, "O": -1.47}, "mean_basin_volumes_Å3": {"Rb": 22.2, "Tm": 12.6, "O": 15.3}}, "structure": {"cell": {"a": 3.413, "c": 19.455}, "sites": [["Rb", "3a", 0, 0, 0], ["Tm", "3b", 0, 0, 0.5], ["O", "6c", 0, 0, 0.2244]], "relaxed_in": "r²SCAN", "starting_structure": "a measured one from the Crystallography Open Database"}, "ground_state": {"method": "r²SCAN", "program": "our DFT code", "energy_above_hull_meV_per_atom": 0, "magnetic_order_without_4f_moments": "none"}, "run_times": {"this_property": ["Our DFT code, r²SCAN single point with Bader charges (4 atoms, 722 k-points): 5 s on 4 vCPUs (AMD EPYC)."]}}